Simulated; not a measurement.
{"series": "The ions of IrL (L neutral), in the gas", "what_changes": "the ligand L", "about": "These values are gathered from the members' own records, and the series may have further members that aren't given here. A pair of members is compared in the methods that have both. The methods disagree on it if two put it in opposite orders, each by more than any stated margin, and it's otherwise too close to tell if one is within that margin. Signs are counted likewise. A percentage is null where the mean size is within the margin. Agreement between methods doesn't show that they're right.", "quantities": [{"quantity": "the vertical ionisation energy, in eV", "methods_and_checks": ["Single points in PySCF, in a triple-zeta basis with diffuse functions (quadruple zeta for CCSD(T)), on ωB97X-D3(BJ) structures, with a shared spin–orbit shift and, unless the value is vertical, zero-point energy. A member may never have been made. The check that follows covers only the members that are marked as within it. On 24 measured vertical ionisation energies of transition metals' compounds (d⁰ and d¹⁰ halides and oxides, metallocenes and two carbonyls), ωB97M-V is off by a mean of 0.22 eV (2.3%), which passes the limit of 5% that was set beforehand, as do its trends."], "members": [{"member": "Ir(cod) (L = cod, 1,5-cyclooctadiene)", "ωB97M-V": 5.9, "PBE0-D3(BJ)": 5.88, "r²SCAN-D4": 5.88, "B2GP-PLYP-D3(BJ)": 5.87}, {"member": "Ir(chd) (L = chd, 1,3-cyclohexadiene)", "ωB97M-V": 6.11, "PBE0-D3(BJ)": 6.21, "r²SCAN-D4": 6.37, "B2GP-PLYP-D3(BJ)": 6.15, "CCSD(T)": 6.25}, {"member": "Ir(C4H6) (L = C4H6, butadiene)", "ωB97M-V": 6.37, "PBE0-D3(BJ)": 6.49, "r²SCAN-D4": 6.65, "B2GP-PLYP-D3(BJ)": 6.4, "CCSD(T)": 6.49}, {"member": "Ir(C2H4) (L = C2H4, ethylene)", "ωB97M-V": 7.49, "PBE0-D3(BJ)": 7.48, "r²SCAN-D4": 7.55, "B2GP-PLYP-D3(BJ)": 7.67, "CCSD(T)": 7.66}, {"member": "Ir(CO) (L = CO, carbonyl)", "ωB97M-V": 8.54, "PBE0-D3(BJ)": 8.62, "r²SCAN-D4": 8.72, "B2GP-PLYP-D3(BJ)": 8.8, "CCSD(T)": 8.74}, {"member": "Ir(NO) (L = NO, nitrosyl)", "note": "ωB97M-V is 0.38 eV from CCSD(T) for this value, so the main value is unsure. The double hybrid lies 0.69 eV outside the other functionals' range for this value. Either side may be wrong, as where one determinant describes a species badly. Its own record has more doubts.", "ωB97M-V": 8.05, "PBE0-D3(BJ)": 8.27, "r²SCAN-D4": 8.31, "B2GP-PLYP-D3(BJ)": 8.99, "CCSD(T)": 8.44}, {"member": "Ir(N2) (L = N2, dinitrogen)", "ωB97M-V": 8.14, "PBE0-D3(BJ)": 8.27, "r²SCAN-D4": 8.45, "B2GP-PLYP-D3(BJ)": 8.4, "CCSD(T)": 8.35}, {"member": "Ir(CNMe) (L = CNMe, methyl isocyanide)", "ωB97M-V": 7.25, "PBE0-D3(BJ)": 7.31, "r²SCAN-D4": 7.44, "B2GP-PLYP-D3(BJ)": 7.49, "CCSD(T)": 7.48}, {"member": "Ir(PF3) (L = PF3, trifluorophosphine)", "ωB97M-V": 8.48, "PBE0-D3(BJ)": 8.49, "r²SCAN-D4": 8.52, "B2GP-PLYP-D3(BJ)": 8.71, "CCSD(T)": 8.68}, {"member": "Ir(PH3) (L = PH3, phosphine)", "ωB97M-V": 7.4, "PBE0-D3(BJ)": 7.42, "r²SCAN-D4": 7.51, "B2GP-PLYP-D3(BJ)": 7.61, "CCSD(T)": 7.61}, {"member": "Ir(PMe3) (L = PMe3, trimethylphosphine)", "ωB97M-V": 6.71, "PBE0-D3(BJ)": 6.69, "r²SCAN-D4": 6.79, "B2GP-PLYP-D3(BJ)": 6.94, "CCSD(T)": 6.98}, {"member": "Ir(NH3) (L = NH3, ammine)", "note": "In the reference determinant of B2GP-PLYP-D3(BJ), Ir(NH3) is a mixture of spins (⟨S²⟩ is 0.95, against 0.75 for a pure doublet), which makes B2GP-PLYP-D3(BJ) less sure.", "ωB97M-V": 6.72, "PBE0-D3(BJ)": 6.76, "r²SCAN-D4": 6.89, "B2GP-PLYP-D3(BJ)": 6.83, "CCSD(T)": 6.95}], "agreement": {"margin": 0.05, "all methods": {"on_each_member's_sign": {"agree": 12, "disagree": 0}, "on_each_pair's_order": {"agree": 61, "disagree": 4, "too_close_to_tell": 1}}, "PBE0-D3(BJ) against ωB97M-V": {"on_each_member's_sign": {"agree": 12, "disagree": 0}, "on_each_pair's_order": {"agree": 64, "disagree": 0, "too_close_to_tell": 2}, "mean_difference": 0.0608, "mean_absolute_difference_as_percent_of_the_mean_size": 1.0, "mean_absolute_difference_in_changes_between_members_as_percent_of_their_mean_size": 7.7}, "r²SCAN-D4 against ωB97M-V": {"on_each_member's_sign": {"agree": 12, "disagree": 0}, "on_each_pair's_order": {"agree": 64, "disagree": 0, "too_close_to_tell": 2}, "mean_difference": 0.16, "mean_absolute_difference_as_percent_of_the_mean_size": 2.2, "mean_absolute_difference_in_changes_between_members_as_percent_of_their_mean_size": 11.6}, "B2GP-PLYP-D3(BJ) against ωB97M-V": {"on_each_member's_sign": {"agree": 12, "disagree": 0}, "on_each_pair's_order": {"agree": 62, "disagree": 3, "too_close_to_tell": 1}, "mean_difference": 0.225, "mean_absolute_difference_as_percent_of_the_mean_size": 3.2, "mean_absolute_difference_in_changes_between_members_as_percent_of_their_mean_size": 21.0}, "CCSD(T) against ωB97M-V": {"on_each_member's_sign": {"agree": 11, "disagree": 0}, "on_each_pair's_order": {"agree": 52, "disagree": 1, "too_close_to_tell": 2}, "mean_difference": 0.215, "mean_absolute_difference_as_percent_of_the_mean_size": 2.9, "mean_absolute_difference_in_changes_between_members_as_percent_of_their_mean_size": 7.6}}}, {"quantity": "the adiabatic ionisation energy, in eV", "methods_and_checks": ["Single points in PySCF, in a triple-zeta basis with diffuse functions (quadruple zeta for CCSD(T)), on ωB97X-D3(BJ) structures, with a shared spin–orbit shift and, unless the value is vertical, zero-point energy. A member may never have been made. Each ion has the lowest form that any start reached. Other isomers weren't searched for, and may lie lower. The check that follows covers only the members that are marked as within it. On 23 measured adiabatic ionisation energies of transition metals' compounds (small oxides, carbonyls, Cp compounds and three monofluorides), ωB97M-V is off by a mean of 0.22 eV (2.9%), which passes the limit of 5% that was set beforehand, as do its trends."], "members": [{"member": "Ir(cod) (L = cod, 1,5-cyclooctadiene)", "ωB97M-V": 5.85, "PBE0-D3(BJ)": 5.79, "r²SCAN-D4": 5.81, "B2GP-PLYP-D3(BJ)": 5.78}, {"member": "Ir(chd) (L = chd, 1,3-cyclohexadiene)", "ωB97M-V": 5.97, "PBE0-D3(BJ)": 6.02, "r²SCAN-D4": 6.17, "B2GP-PLYP-D3(BJ)": 5.98, "CCSD(T)": 6.08}, {"member": "Ir(C4H6) (L = C4H6, butadiene)", "ωB97M-V": 6.19, "PBE0-D3(BJ)": 6.26, "r²SCAN-D4": 6.42, "B2GP-PLYP-D3(BJ)": 6.18, "CCSD(T)": 6.27}, {"member": "Ir(C2H4) (L = C2H4, ethylene)", "ωB97M-V": 7.45, "PBE0-D3(BJ)": 7.48, "r²SCAN-D4": 7.56, "B2GP-PLYP-D3(BJ)": 7.65, "CCSD(T)": 7.65}, {"member": "Ir(CO) (L = CO, carbonyl)", "ωB97M-V": 8.41, "PBE0-D3(BJ)": 8.57, "r²SCAN-D4": 8.73, "B2GP-PLYP-D3(BJ)": 8.76, "CCSD(T)": 8.68}, {"member": "Ir(NO) (L = NO, nitrosyl)", "note": "ωB97M-V is 0.45 eV from CCSD(T) for this value, so the main value is unsure. The double hybrid lies 0.65 eV outside the other functionals' range for this value. Either side may be wrong, as where one determinant describes a species badly. Its own record has more doubts.", "ωB97M-V": 7.89, "PBE0-D3(BJ)": 8.15, "r²SCAN-D4": 8.24, "B2GP-PLYP-D3(BJ)": 8.89, "CCSD(T)": 8.34}, {"member": "Ir(N2) (L = N2, dinitrogen)", "ωB97M-V": 8.02, "PBE0-D3(BJ)": 8.28, "r²SCAN-D4": 8.54, "B2GP-PLYP-D3(BJ)": 8.38, "CCSD(T)": 8.3}, {"member": "Ir(CNMe) (L = CNMe, methyl isocyanide)", "ωB97M-V": 7.14, "PBE0-D3(BJ)": 7.3, "r²SCAN-D4": 7.47, "B2GP-PLYP-D3(BJ)": 7.47, "CCSD(T)": 7.42}, {"member": "Ir(PF3) (L = PF3, trifluorophosphine)", "ωB97M-V": 8.2, "PBE0-D3(BJ)": 8.23, "r²SCAN-D4": 8.31, "B2GP-PLYP-D3(BJ)": 8.44, "CCSD(T)": 8.4}, {"member": "Ir(PH3) (L = PH3, phosphine)", "ωB97M-V": 7.26, "PBE0-D3(BJ)": 7.32, "r²SCAN-D4": 7.44, "B2GP-PLYP-D3(BJ)": 7.49, "CCSD(T)": 7.49}, {"member": "Ir(PMe3) (L = PMe3, trimethylphosphine)", "ωB97M-V": 6.53, "PBE0-D3(BJ)": 6.53, "r²SCAN-D4": 6.65, "B2GP-PLYP-D3(BJ)": 6.78, "CCSD(T)": 6.83}, {"member": "Ir(NH3) (L = NH3, ammine)", "note": "In the reference determinant of B2GP-PLYP-D3(BJ), Ir(NH3) is a mixture of spins (⟨S²⟩ is 0.95, against 0.75 for a pure doublet), which makes B2GP-PLYP-D3(BJ) less sure.", "ωB97M-V": 6.73, "PBE0-D3(BJ)": 6.79, "r²SCAN-D4": 6.93, "B2GP-PLYP-D3(BJ)": 6.85, "CCSD(T)": 6.96}], "agreement": {"margin": 0.05, "all methods": {"on_each_member's_sign": {"agree": 12, "disagree": 0}, "on_each_pair's_order": {"agree": 61, "disagree": 4, "too_close_to_tell": 1}}, "PBE0-D3(BJ) against ωB97M-V": {"on_each_member's_sign": {"agree": 12, "disagree": 0}, "on_each_pair's_order": {"agree": 64, "disagree": 0, "too_close_to_tell": 2}, "mean_difference": 0.09, "mean_absolute_difference_as_percent_of_the_mean_size": 1.4, "mean_absolute_difference_in_changes_between_members_as_percent_of_their_mean_size": 10.7}, "r²SCAN-D4 against ωB97M-V": {"on_each_member's_sign": {"agree": 12, "disagree": 0}, "on_each_pair's_order": {"agree": 64, "disagree": 1, "too_close_to_tell": 1}, "mean_difference": 0.219, "mean_absolute_difference_as_percent_of_the_mean_size": 3.2, "mean_absolute_difference_in_changes_between_members_as_percent_of_their_mean_size": 15.7}, "B2GP-PLYP-D3(BJ) against ωB97M-V": {"on_each_member's_sign": {"agree": 12, "disagree": 0}, "on_each_pair's_order": {"agree": 62, "disagree": 3, "too_close_to_tell": 1}, "mean_difference": 0.251, "mean_absolute_difference_as_percent_of_the_mean_size": 3.7, "mean_absolute_difference_in_changes_between_members_as_percent_of_their_mean_size": 26.7}, "CCSD(T) against ωB97M-V": {"on_each_member's_sign": {"agree": 11, "disagree": 0}, "on_each_pair's_order": {"agree": 54, "disagree": 0, "too_close_to_tell": 1}, "mean_difference": 0.239, "mean_absolute_difference_as_percent_of_the_mean_size": 3.3, "mean_absolute_difference_in_changes_between_members_as_percent_of_their_mean_size": 11.2}}}, {"quantity": "the adiabatic electron affinity, in eV"}, {"quantity": "the peak of the total cross section for ionisation by electrons, in Å²", "methods_and_checks": ["The binary-encounter-Bethe (BEB) model, on PySCF's Hartree–Fock orbitals with its threshold moved to DFT's ionisation energy, or on G₀W₀'s levels from ωB97X-D3(BJ). Both have core potentials beyond Ne. On 1 measured peak cross section of a transition metal's compound, BEB on Hartree–Fock's levels is off by 0.30 Å² (2.0%), but that is too few to judge."], "members": [{"member": "Ir(cod) (L = cod, 1,5-cyclooctadiene)", "BEB on Hartree–Fock's levels": 26.8, "BEB on G₀W₀'s levels": 32.0}, {"member": "Ir(chd) (L = chd, 1,3-cyclohexadiene)", "BEB on Hartree–Fock's levels": 20.5, "BEB on G₀W₀'s levels": 24.5}, {"member": "Ir(C4H6) (L = C4H6, butadiene)", "BEB on Hartree–Fock's levels": 16.1, "BEB on G₀W₀'s levels": 19.4}, {"member": "Ir(C2H4) (L = C2H4, ethylene)", "BEB on Hartree–Fock's levels": 12.0, "BEB on G₀W₀'s levels": 14.8}, {"member": "Ir(CO) (L = CO, carbonyl)", "BEB on Hartree–Fock's levels": 8.94, "BEB on G₀W₀'s levels": 10.6}, {"member": "Ir(NO) (L = NO, nitrosyl)", "BEB on Hartree–Fock's levels": 10.7, "BEB on G₀W₀'s levels": 11.3}, {"member": "Ir(N2) (L = N2, dinitrogen)", "BEB on Hartree–Fock's levels": 9.03, "BEB on G₀W₀'s levels": 11.3}, {"member": "Ir(CNMe) (L = CNMe, methyl isocyanide)", "BEB on Hartree–Fock's levels": 13.1, "BEB on G₀W₀'s levels": 16.1}, {"member": "Ir(PF3) (L = PF3, trifluorophosphine)", "BEB on Hartree–Fock's levels": 11.4, "BEB on G₀W₀'s levels": 13.6}, {"member": "Ir(PH3) (L = PH3, phosphine)", "BEB on Hartree–Fock's levels": 12.1, "BEB on G₀W₀'s levels": 14.6}, {"member": "Ir(PMe3) (L = PMe3, trimethylphosphine)", "BEB on Hartree–Fock's levels": 19.5, "BEB on G₀W₀'s levels": 24.0}, {"member": "Ir(NH3) (L = NH3, ammine)", "note": "In the reference determinant of B2GP-PLYP-D3(BJ), Ir(NH3) is a mixture of spins (⟨S²⟩ is 0.95, against 0.75 for a pure doublet), which makes B2GP-PLYP-D3(BJ) less sure.", "BEB on Hartree–Fock's levels": 10.9, "BEB on G₀W₀'s levels": 14.4}], "agreement": {"BEB on G₀W₀'s levels against BEB on Hartree–Fock's levels": {"on_each_member's_sign": {"agree": 12, "disagree": 0}, "on_each_pair's_order": {"agree": 63, "disagree": 2, "too_close_to_tell": 1}, "mean_difference": 2.96, "mean_absolute_difference_as_percent_of_the_mean_size": 20.8, "mean_absolute_difference_in_changes_between_members_as_percent_of_their_mean_size": 24.8}}}, {"quantity": "the mean static electronic polarisability, in Å³", "methods_and_checks": ["ωB97M-V without its VV10 term, in PySCF, with all electrons in x2c-TZVPPall and diffuse functions. The polarisability is the electronic part alone, from the dipole in small static fields. The check that follows covers only the members that are marked as within it. On 16 measured polarisabilities (of hydrides, halides, three metallocenes and OsO4), ωB97M-V is off by a mean of 0.31 Å³ (3.6%), which passes the limit of 6% that was set beforehand, as do its trends."], "members": [{"member": "Ir(cod) (L = cod, 1,5-cyclooctadiene)", "ωB97M-V": 18.9}, {"member": "Ir(chd) (L = chd, 1,3-cyclohexadiene)", "ωB97M-V": 17.7}, {"member": "Ir(C4H6) (L = C4H6, butadiene)", "ωB97M-V": 14.4}, {"member": "Ir(C2H4) (L = C2H4, ethylene)", "ωB97M-V": 10.1}, {"member": "Ir(CO) (L = CO, carbonyl)", "ωB97M-V": 8.48}, {"member": "Ir(NO) (L = NO, nitrosyl)", "ωB97M-V": 8.62}, {"member": "Ir(N2) (L = N2, dinitrogen)", "ωB97M-V": 8.96}, {"member": "Ir(CNMe) (L = CNMe, methyl isocyanide)", "ωB97M-V": 12.7}, {"member": "Ir(PF3) (L = PF3, trifluorophosphine)", "ωB97M-V": 9.91}, {"member": "Ir(PH3) (L = PH3, phosphine)", "ωB97M-V": 11.3}, {"member": "Ir(PMe3) (L = PMe3, trimethylphosphine)", "ωB97M-V": 17.6}, {"member": "Ir(NH3) (L = NH3, ammine)", "note": "In the reference determinant of B2GP-PLYP-D3(BJ), Ir(NH3) is a mixture of spins (⟨S²⟩ is 0.95, against 0.75 for a pure doublet), which makes B2GP-PLYP-D3(BJ) less sure.", "ωB97M-V": 10.1}]}]}